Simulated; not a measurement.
{"formula": "CsKZnH4", "space_group": "Cmcm", "property": "Bader charges", "method": {"name": "r²SCAN, with Bader's analysis of the density", "program": "our DFT code", "known_error": "In our tests on over 100 crystals, our DFT code's and VASP's mean charges of an element differed by 0.01 e in the median, and by about 0.3 e at most, in perchlorates, where our DFT code's match a calculation with all the electrons."}, "notes": ["A Bader charge is not an oxidation state: in a salt it's usually smaller, and in an alloy it also counts how the atoms share the space.", "Our own script averages the atoms' charges, and gives any maximum of the density on a bond between two like atoms of a non-metal or metalloid to those atoms.", "The remaining notes are on the crystal's structure and ground state.", "The gap in r²SCAN is typically 20 to 30% too narrow, by our tests."], "structure": {"cell": {"a": 5.478, "b": 10.171, "c": 10.434}, "sites": [["Cs", "4a", 0, 0, 0], ["K", "4c", 0, 0.2904, 0.25], ["Zn", "4c", 0, 0.6226, 0.25], ["H", "8f", 0, 0.2852, 0.6197], ["H", "8g", 0.242, 0.5301, 0.25]], "relaxed_in": "r²SCAN", "starting_structure": "a calculated one from the Alexandria database"}, "values": {"mean_charges_e": {"Cs": 0.8, "K": 0.84, "Zn": 0.56, "H": -0.55}, "mean_basin_volumes_Å3": {"Cs": 41.3, "K": 24.1, "Zn": 17.7, "H": 15.0}}, "ground_state": {"method": "r²SCAN", "program": "our DFT code", "energy_above_hull_meV_per_atom": 52, "magnetic_order": "none"}, "run_times": {"this_property": ["Our DFT code, r²SCAN single point with Bader charges (14 atoms, 144 k-points): 23 s on 4 vCPUs (Intel Xeon)."]}}